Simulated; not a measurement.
{"stack_from_the_bottom_up": "Os(0001) | Mo(110)", "subject": "The electrical resistance and the adhesion of a clean, sharp join of two conductors, as at the floor of a via in a chip's wiring.", "series": ["Sharp joins with Os(0001) (what changes is the other conductor, and with it the match of the lattices)", "Sharp joins with Mo(110) (what changes is the other conductor, and with it the match of the lattices)"], "method": {"structure": "Plane-wave PAW r²SCAN in our DFT code, at 0 K, with a smooth cutoff centred on 540 eV and no spin–orbit coupling. The slab has 145 atoms and 98 Å², with vacuum beyond it and a dipole correction. Its crystals share one plane lattice, at which each bulk was relaxed along the normal. Each lead's outer planes keep that bulk's spacing, and the upper ones move as one block. The rest was relaxed with 10 k-points in the plane and 0.2 eV of Gaussian smearing, without spin.", "search": "The learned potentials PET-MAD-XS and PET-MAD proposed forms, in 360 relaxations and short anneals. Those varied each crystal's translation and twin, and the number of each lead's atoms at its face (by whole formula units), which come from or go to its bulk. 2 of 2 independent searches ended within 0.01 J/m² of PET-MAD's lowest. r²SCAN relaxed 5 forms, and the lowest that kept both leads' crystals whole is given. The faces, their terminations and orientation, and the repeat were chosen, and not searched. The interfaces were kept sharp, so mixing and reaction weren't tried.", "resistance": "Landauer transmission at zero bias between two semi-infinite perfect crystals, from plane-wave PAW DFT in our DFT code, in r²SCAN, PBEsol, LAK (the meta-GGA of Lebeda, Aschebrock and Kümmel) and PBEsol+SOC (with spin–orbit coupling), all on one structure. The junction's potential comes from a slab of 290 atoms, with about 15 Å or more of each crystal, k-points that span 38 Å or more, a Gaussian smearing of 0.1 eV and no search for lower electronic states. Each crystal's potential comes from a bulk run of its own. The plane waves fade out smoothly around 540 eV in r²SCAN, 330 eV in PBEsol, 570 eV in LAK and 330 eV in PBEsol+SOC. The conductance per area, G, is averaged over the electrons' energies at 300 K, with the atoms at rest, and is summed over 50 inequivalent k-points in r²SCAN, on a fixed mesh of 12×8. With G₁ and G₂ the perfect crystals' ballistic conductances, the specific resistance is 1/G − (1/G₁ + 1/G₂)/2, a formula that takes the arriving electrons' directions to be randomised. 1 fΩ m² is 10⁻¹⁵ Ω m².", "adhesion": "The work of adhesion parts two materials. A bare lead is left with a perfect, pure face, for which any atoms come from or go to its bulk. Each half keeps the stack's plane lattice, and was shaken and relaxed by r²SCAN, with no search for reconstructions. The energies are single points with 18 k-points and 0.15 eV of smearing, extrapolated to none, each with a search for lower electronic states, which tries other magnetic orders in r²SCAN only. PBEsol and RPBE use r²SCAN's structures, scaled evenly to their own mean volume of the two leads."}, "checks_and_errors": {"resistance": "This method missed its lab check. On sharp joins of 27 pairs of elemental metals, the main method differed from the resistances measured in cold, mostly sputtered multilayers by a factor of 1.8 on average, with 16 too high, and several off by over threefold. A magnet counted by a quarter of the sum of its two spins' resistances. Without the 4 pairs that mix most in those samples the mean factor was 1.6. Where two pairs' measurements differ by over 75%, it ordered them rightly 83% of the time. Through a layer of h-BN it was many orders of magnitude under the one measurement, whose transferred sheet may not have been in clean contact. We found no usable measurement for a conducting liner, a residue or a compound's join. As a second code, SIESTA with TBtrans repeated 88 of our smaller junctions in PBEsol, on the same structures and by the same formula. Of those, 53 had a liner or residue, and 81 were drawn at random. It gave no result on 2 more. It hadn't finished 2 more. Our DFT code's whole resistance differed from SIESTA's by a median 1.9%, and by at most 17%.", "adhesion": "Works of adhesion missed our lab check, on 12 similar pairs, nearly all with Cu. Clean cells at 0 K differed from the measurements, most of which were made hot, by 99% of their size on average (10 too high).", "our_tests_of_these_stacks": "In 12 stacks, longer leads with refined k-points moved the resistance by under 4%, but by 9% through graphene. In eight, denser k-points moved the work by under 1%. Relaxing 4 Å more of each lead moved the work by up to 3%, and the resistance by up to 4% in six joins and by 5, 9 and 21% through three crystalline films. In 12 joins drawn at random, a search of twice the effort from another seed found a form over 0.01 J/m² lower once, by 0.02 J/m². Another orientation can change both values far more.", "limits": "A real join is often rough, mixed or contaminated. A small repeat has no widely spaced misfit dislocations, and fixes the crystals' orientation and strain."}, "layers_in_r²SCAN": {"lower Os": {"crystal": "hcp", "surface_cells": 15, "principal_strains_in_the_plane_percent": [0.7, -0.3], "strain_along_the_normal_percent": -0.1}, "upper Mo": {"crystal": "bcc", "surface_cells": 14, "principal_strains_in_the_plane_percent": [0.3, -0.7], "strain_along_the_normal_percent": 0.2, "least_angle_between_its_closest_rows_and_those_of_the_crystal_below_deg": 11}, "atoms_added_to_the_lower_and_the_upper_lead's_perfect_face": [0, 0]}, "resistance": {"by_method": {"r²SCAN": {"specific_resistance_fOhm_m2": 0.93, "conductance_per_fOhm_m2": 0.5856, "perfect_crystal's_ballistic_conductance_per_fOhm_m2": {"lower Os": 1.43, "upper Mo": 1.17}, "percent_of_channels_reflected": {"lower Os": 59.1, "upper Mo": 49.9}, "percent_that_must_reflect_for_want_of_a_channel_at_the_same_wavevector_of_this_cell": {"lower Os": 19.0, "upper Mo": 1.0}, "change_in_the_resistance_on_every_other_k_point_percent": 2.3}, "PBEsol": {"specific_resistance_fOhm_m2": 0.891, "conductance_per_fOhm_m2": 0.6046, "perfect_crystal's_ballistic_conductance_per_fOhm_m2": {"lower Os": 1.44, "upper Mo": 1.21}, "percent_of_channels_reflected": {"lower Os": 57.9, "upper Mo": 49.9}, "percent_that_must_reflect_for_want_of_a_channel_at_the_same_wavevector_of_this_cell": {"lower Os": 17.0, "upper Mo": 2.0}, "change_in_the_resistance_on_every_other_k_point_percent": 1.9}, "LAK": {"specific_resistance_fOhm_m2": 0.992, "conductance_per_fOhm_m2": 0.558, "perfect_crystal's_ballistic_conductance_per_fOhm_m2": {"lower Os": 1.41, "upper Mo": 1.12}, "percent_of_channels_reflected": {"lower Os": 60.4, "upper Mo": 50.3}, "percent_that_must_reflect_for_want_of_a_channel_at_the_same_wavevector_of_this_cell": {"lower Os": 21.0, "upper Mo": 0.0}, "change_in_the_resistance_on_every_other_k_point_percent": 2.0}, "PBEsol+SOC": {"specific_resistance_fOhm_m2": 0.94, "conductance_per_fOhm_m2": 0.5797, "perfect_crystal's_ballistic_conductance_per_fOhm_m2": {"lower Os": 1.37, "upper Mo": 1.19}, "percent_of_channels_reflected": {"lower Os": 57.8, "upper Mo": 51.2}, "percent_that_must_reflect_for_want_of_a_channel_at_the_same_wavevector_of_this_cell": {"lower Os": 15.0, "upper Mo": 2.0}, "change_in_the_resistance_on_every_other_k_point_percent": 2.6}}, "range_across_methods_as_percent_of_their_mean": 10.8, "what_it_adds_to_a_via_of_10_by_10_nm_in_r²SCAN_ohm": 9.3, "specific_resistance_if_the_join_scattered_every_electron_at_random_from_r²SCAN's_leads_fOhm_m2": 0.777}, "adhesion": {"lower Os | upper Mo": {"work_of_adhesion_J_m2": {"r²SCAN": 5.21, "PBEsol": 5.46, "RPBE": 4.48}, "work_functions_of_the_parted_faces_in_r²SCAN_eV": {"lower half": 5.28, "upper half": 4.53}}}, "other_low_forms": [{"r²SCAN_energy_over_the_given_form_J_m2": 0.003, "r²SCAN_specific_resistance_fOhm_m2": 0.926}], "with_copper_for_comparison": {"Os(0001) | Cu(111)": {"specific_resistance_fOhm_m2": {"r²SCAN": 1.41, "PBEsol": 1.38, "LAK": 1.51, "PBEsol+SOC": 1.36}, "work_of_adhesion_J_m2": {"r²SCAN": 3.6, "PBEsol": 3.83, "RPBE": 2.84}}, "Cu(111) | Mo(110)": {"specific_resistance_fOhm_m2": {"r²SCAN": 1.46, "PBEsol": 1.39, "LAK": 1.53}, "work_of_adhesion_J_m2": {"r²SCAN": 3.58, "PBEsol": 3.82, "RPBE": 2.85}}}, "bonds_and_charges_in_r²SCAN": {"lower Os | upper Mo": {"spacing_of_the_two_first_layers_A": 2.32, "their_ranges_of_heights_A": [0.12, 0.12], "pairs_of_the_two_materials": {"Os-Mo": {"shortest_A": 2.5, "within_3.47_A": {"per_nm2": 47.0, "mean_A": 2.91}}}, "atoms_at_the_interface": {"lower Os": {"Os": {"atoms": 15, "mean_bader_charge_e": -0.25}}, "upper Mo": {"Mo": {"atoms": 14, "mean_bader_charge_e": 0.25}}}}, "the leads' deeper relaxed planes": {"lower Os": {"Os": {"atoms": 30, "mean_bader_charge_e": 0.0}}, "upper Mo": {"Mo": {"atoms": 28, "mean_bader_charge_e": 0.01}}}, "net_bader_charge_e_per_nm2": {"lower Os": -3.7, "upper Mo": 3.7}}, "structure": {"about": "The relaxed slab. Its first 30 atoms and its next 28 are perfect crystal, which the lower and the upper lead continue.", "cell_A": [[8.2003, 0.0, 0.0], [1.4425, 11.9312, 0.0], [0.0, 0.0, 33.0]], "atoms_A": [["Os", -0.001, 0.001, 8.656], ["Os", 6.848, 2.387, 8.656], ["Os", 5.496, 4.773, 8.656], ["Os", 4.145, 7.16, 8.656], ["Os", 2.793, 9.546, 8.656], ["Os", 2.733, 0.001, 8.656], ["Os", 1.381, 2.387, 8.656], ["Os", 8.23, 4.773, 8.656], ["Os", 6.878, 7.16, 8.656], ["Os", 5.527, 9.546, 8.656], ["Os", 5.466, 0.001, 8.656], ["Os", 4.114, 2.387, 8.656], ["Os", 2.763, 4.773, 8.656], ["Os", 1.411, 7.16, 8.656], ["Os", 8.26, 9.546, 8.656], ["Os", 2.805, 11.135, 6.5], ["Os", 8.211, 1.59, 6.5], ["Os", 6.86, 3.976, 6.5], ["Os", 5.508, 6.362, 6.5], ["Os", 4.157, 8.749, 6.5], ["Os", 5.539, 11.135, 6.5], ["Os", 2.744, 1.59, 6.5], ["Os", 1.393, 3.976, 6.5], ["Os", 8.242, 6.362, 6.5], ["Os", 6.89, 8.749, 6.5], ["Os", 8.272, 11.135, 6.5], ["Os", 5.478, 1.59, 6.5], ["Os", 4.126, 3.976, 6.5], ["Os", 2.775, 6.362, 6.5], ["Os", 1.423, 8.749, 6.5], ["Mo", 1.687, 11.015, 24.137], ["Mo", 8.992, 8.458, 24.137], ["Mo", 8.097, 5.901, 24.137], ["Mo", 7.202, 3.345, 24.137], ["Mo", 6.308, 0.788, 24.137], ["Mo", 6.855, 10.163, 24.137], ["Mo", 5.96, 7.606, 24.137], ["Mo", 5.066, 5.049, 24.137], ["Mo", 4.171, 2.492, 24.137], ["Mo", 4.718, 11.867, 24.137], ["Mo", 3.824, 9.31, 24.137], ["Mo", 2.929, 6.754, 24.137], ["Mo", 2.034, 4.197, 24.137], ["Mo", 1.139, 1.64, 24.137], ["Mo", 3.203, 11.441, 26.37], ["Mo", 2.308, 8.884, 26.37], ["Mo", 1.413, 6.328, 26.37], ["Mo", 0.518, 3.771, 26.37], ["Mo", 7.823, 1.214, 26.37], ["Mo", 8.371, 10.589, 26.37], ["Mo", 7.476, 8.032, 26.37], ["Mo", 6.581, 5.475, 26.37], ["Mo", 5.687, 2.919, 26.37], ["Mo", 4.792, 0.362, 26.37], ["Mo", 5.339, 9.736, 26.37], ["Mo", 4.445, 7.18, 26.37], ["Mo", 3.55, 4.623, 26.37], ["Mo", 2.655, 2.066, 26.37], ["Os", 2.702, 11.078, 15.08], ["Os", 8.283, 1.636, 15.067], ["Os", 6.87, 3.935, 15.141], ["Os", 5.55, 6.345, 15.114], ["Os", 4.139, 8.748, 15.16], ["Os", 5.467, 11.114, 15.104], ["Os", 2.799, 1.515, 15.057], ["Os", 1.492, 3.951, 15.156], ["Os", 8.211, 6.303, 15.16], ["Os", 6.87, 8.791, 15.105], ["Os", 8.223, 11.22, 15.081], ["Os", 5.516, 1.626, 15.086], ["Os", 4.205, 3.914, 15.096], ["Os", 2.821, 6.353, 15.178], ["Os", 1.331, 8.712, 15.15], ["Os", 8.181, 0.009, 12.947], ["Os", 6.876, 2.387, 12.95], ["Os", 5.516, 4.778, 12.972], ["Os", 4.144, 7.17, 12.983], ["Os", 2.763, 9.516, 12.981], ["Os", 4.142, 11.901, 12.949], ["Os", 1.423, 2.406, 12.956], ["Os", 8.261, 4.767, 12.99], ["Os", 6.882, 7.171, 12.991], ["Os", 5.501, 9.541, 12.953], ["Os", 5.443, -0.007, 12.929], ["Os", 4.129, 2.377, 12.947], ["Os", 2.792, 4.791, 12.983], ["Os", 1.412, 7.142, 13.012], ["Os", 8.238, 9.564, 12.978], ["Os", 2.786, 11.121, 10.799], ["Os", 8.222, 1.6, 10.801], ["Os", 6.871, 3.984, 10.822], ["Os", 5.511, 6.366, 10.813], ["Os", 4.145, 8.745, 10.809], ["Os", 5.525, 11.128, 10.802], ["Os", 2.746, 1.584, 10.795], ["Os", 1.406, 3.99, 10.813], ["Os", 8.245, 6.36, 10.828], ["Os", 6.885, 8.75, 10.807], ["Os", 8.261, 11.137, 10.8], ["Os", 5.485, 1.592, 10.807], ["Os", 4.133, 3.981, 10.81], ["Os", 2.777, 6.369, 10.815], ["Os", 1.409, 8.739, 10.82], ["Mo", 5.439, 9.671, 17.408], ["Mo", 4.434, 7.151, 17.431], ["Mo", 3.428, 4.659, 17.453], ["Mo", 2.553, 2.173, 17.458], ["Mo", 3.406, 11.524, 17.44], ["Mo", 2.464, 8.924, 17.428], ["Mo", 1.394, 6.346, 17.421], ["Mo", 8.549, 3.744, 17.432], ["Mo", 7.669, 1.116, 17.43], ["Mo", 8.445, 10.464, 17.462], ["Mo", 7.52, 7.982, 17.472], ["Mo", 6.538, 5.495, 17.467], ["Mo", 5.585, 2.976, 17.439], ["Mo", 4.825, 0.347, 17.35], ["Mo", 6.881, 10.159, 19.668], ["Mo", 5.969, 7.606, 19.694], ["Mo", 5.032, 5.057, 19.692], ["Mo", 4.139, 2.494, 19.664], ["Mo", 4.74, 11.876, 19.668], ["Mo", 3.859, 9.322, 19.674], ["Mo", 2.924, 6.774, 19.682], ["Mo", 1.988, 4.226, 19.683], ["Mo", 1.11, 1.644, 19.651], ["Mo", 1.721, 11.007, 19.652], ["Mo", 9.024, 8.431, 19.687], ["Mo", 8.081, 5.879, 19.687], ["Mo", 7.159, 3.326, 19.677], ["Mo", 6.292, 0.776, 19.662], ["Mo", 8.375, 10.583, 21.896], ["Mo", 7.478, 8.03, 21.904], ["Mo", 6.577, 5.472, 21.905], ["Mo", 5.679, 2.916, 21.898], ["Mo", 4.792, 0.362, 21.893], ["Mo", 5.344, 9.739, 21.902], ["Mo", 4.443, 7.182, 21.909], ["Mo", 3.542, 4.621, 21.904], ["Mo", 2.648, 2.07, 21.895], ["Mo", 3.206, 11.449, 21.901], ["Mo", 2.314, 8.891, 21.909], ["Mo", 1.411, 6.328, 21.919], ["Mo", 0.507, 3.764, 21.91], ["Mo", 7.818, 1.204, 21.901]]}, "run_times": ["r²SCAN relaxation of a bulk crystal, in our DFT code (2 atoms): 9 s on 16 vCPUs (Intel Xeon).", "r²SCAN relaxation of a bulk crystal, in our DFT code (1 atoms): 4 s on 8 vCPUs (AMD EPYC).", "r²SCAN relaxation of the bulk crystals on their common plane lattice, in our DFT code (2 atoms): 40 s on 16 vCPUs (AMD EPYC).", "search for the stack's forms with the learned potentials PET-MAD-XS and PET-MAD, 2 runs (145 atoms): 676 to 811 s each on 16 vCPUs (AMD EPYC).", "r²SCAN relaxation of the stack, in our DFT code, 5 runs (144 to 146 atoms): 583 to 1,726 s each on 32 vCPUs (AMD EPYC, Intel Xeon).", "r²SCAN single point of a strained bulk crystal, in our DFT code, 2 runs (1 to 2 atoms): 41 to 42 s each on 16 vCPUs (AMD EPYC, Intel Xeon).", "r²SCAN single point, in our DFT code, 2 runs (145 atoms): 2,053 to 6,739 s each on 32 vCPUs (AMD EPYC, Intel Xeon).", "r²SCAN relaxation of one of the parted halves, in our DFT code, 2 runs (70 to 75 atoms): 269 to 574 s each on 16 vCPUs (Intel Xeon).", "r²SCAN single point, in our DFT code (75 atoms): 3,909 s on 16 vCPUs (Intel Xeon).", "PBEsol relaxation of a bulk crystal, in our DFT code (2 atoms): 18 s on 16 vCPUs (Intel Xeon).", "PBEsol relaxation of a bulk crystal, in our DFT code (1 atoms): 7 s on 8 vCPUs (AMD EPYC).", "PBEsol single point, in our DFT code, 2 runs (70 to 75 atoms): 1,509 to 2,120 s each on 16 vCPUs (Intel Xeon).", "RPBE relaxation of a bulk crystal, in our DFT code (2 atoms): 20 s on 16 vCPUs (Intel Xeon).", "RPBE relaxation of a bulk crystal, in our DFT code (1 atoms): 6 s on 8 vCPUs (AMD EPYC).", "RPBE single point, in our DFT code (75 atoms): 934 s on 16 vCPUs (AMD EPYC).", "r²SCAN single point, in our DFT code, in which at least one calculation stopped for want of memory: 1,191 s on 16 vCPUs (Intel Xeon).", "r²SCAN single point, in our DFT code (70 atoms): 48 s on one H100.", "RPBE single point, in our DFT code, in which at least one calculation stopped for want of memory: 636 s on 16 vCPUs (Intel Xeon).", "RPBE single point, in our DFT code, 2 runs (70 to 145 atoms): 33 to 66 s each on one H100.", "PBEsol single point, in our DFT code (145 atoms): 62 s on one H100.", "r²SCAN transmission in our DFT code, 2 runs (290 atoms): 229 to 230 s each on one H100.", "PBEsol transmission in our DFT code (290 atoms): 168 s on one H100.", "LAK transmission in our DFT code (290 atoms): 259 s on one H100.", "PBEsol+SOC transmission in our DFT code (290 atoms): 1,017 s on one H100."]}